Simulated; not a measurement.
{"formula": "PtSiSb", "space_group": "Pbca", "property": "Seebeck coefficient against doping and temperature", "of": {"carriers": "electrons"}, "method": {"name": "Boltzmann equation at a constant relaxation time, on r²SCAN's bands with spin–orbit coupling", "program": "The DFT code and BoltzTraP2 26.3.1", "known_error": "In our tests on 18 doped crystals with gaps under 1 eV in r²SCAN, it missed 76 measured coefficients by 24 μV/K in the median, and nine in ten by under 100. Our checks add no k-points between the lines that a note describes, so a value can occasionally be off by several times what they show, above all where many bands cross near an edge, as in a supercell."}, "notes": ["In an intermetallic compound of a transition metal, HSE06 can make the gap far too wide.", "The undoped values hang on the gap, and the coefficient above all on the assumption that electrons and holes have the same relaxation time.", "Each mass is that of one parabolic band with as many electrons and the same conductivity or Seebeck coefficient. Those are of the electrons alone, and count the undoped crystal's own among them.", "The values without an axis are for grains of all orientations side by side.", "While one sign of carrier conducts, the coefficient depends on how the relaxation time changes with energy, and not on its length. The second set of values has scattering in proportion to the density of states, which in doped crystals missed measurements by more, nearly always falling short, and sometimes had the wrong sign.", "Doping only moves the Fermi level in the static crystal's bands, which is crude at 10²¹ per cm³. Phonon drag and polarons are left out, and whether the crystal can be so doped or so heated isn't calculated."], "caution": "Some of these results are doubtful; see the notes after them.", "structure": {"cell": {"a": 6.358, "b": 6.375, "c": 11.552}, "sites": [["Pt", "8c", 0.0114, 0.1188, 0.1064], ["Si", "8c", 0.1449, 0.7344, 0.5739], ["Sb", "8c", 0.1161, 0.0066, 0.3271]], "relaxed_in": "r²SCAN", "starting_structure": "a measured one from the Crystallography Open Database"}, "values": {"net_doping_per_cm3": [1e+18, 1e+19, 1e+20, 1e+21], "seebeck_coefficient_microvolt_per_K": {"300 K": [-282, -298, -115, -55], "600 K": [146, 2, -180, -93], "900 K": [107, 79, -131, -124]}, "seebeck_coefficient_with_scattering_by_density_of_states_microvolt_per_K": {"300 K": [-232, -277, -96, 9], "600 K": [36, -73, -141, -4], "900 K": [2, -17, -116, -30]}, "seebeck_coefficient_by_axis_microvolt_per_K": {"a": {"300 K": [-369, -298, -112, -26], "600 K": [80, -63, -170, -49], "900 K": [80, 52, -124, -75]}, "b": {"300 K": [-243, -302, -119, -53], "600 K": [150, 8, -185, -92], "900 K": [98, 70, -138, -123]}, "c": {"300 K": [null, null, null, -102], "600 K": [261, 143, -206, -154], "900 K": [167, 141, -137, -180]}}, "conductivity_over_relaxation_time_1e18_per_ohm_m_s": {"300 K": [0.055, 0.41, 4.0, 34], "600 K": [1.1, 1.0, 3.9, 33], "900 K": [3.9, 3.8, 4.8, 32]}, "conductivity_over_relaxation_time_by_axis_1e18_per_ohm_m_s": {"a": {"300 K": [0.084, 0.69, 6.6, 40], "600 K": [1.4, 1.5, 6.2, 36], "900 K": [5.0, 4.9, 6.7, 33]}, "b": {"300 K": [0.054, 0.39, 3.9, 36], "600 K": [1.1, 1.1, 3.9, 35], "900 K": [4.0, 3.9, 4.9, 33]}, "c": {"300 K": [null, null, 1.5, 25], "600 K": [0.76, 0.62, 1.6, 28], "900 K": [2.9, 2.7, 2.9, 29]}}, "undoped_seebeck_coefficient_microvolt_per_K": {"300 K": 253, "600 K": 161, "900 K": 110}, "undoped_seebeck_coefficient_with_scattering_by_density_of_states_microvolt_per_K": {"300 K": 247, "600 K": 49, "900 K": 4}, "undoped_seebeck_coefficient_by_axis_microvolt_per_K": {"a": {"300 K": 88, "600 K": 97, "900 K": 83}, "b": {"300 K": 297, "600 K": 164, "900 K": 100}, "c": {"300 K": null, "600 K": 270, "900 K": 170}}, "undoped_conductivity_over_relaxation_time_1e18_per_ohm_m_s": {"300 K": 0.046, "600 K": 1.1, "900 K": 4.0}, "undoped_conductivity_over_relaxation_time_by_axis_1e18_per_ohm_m_s": {"a": {"300 K": 0.05, "600 K": 1.4, "900 K": 5.0}, "b": {"300 K": 0.051, "600 K": 1.1, "900 K": 4.0}, "c": {"300 K": null, "600 K": 0.78, "900 K": 2.9}}, "undoped_carriers_of_each_sign_per_cm3": {"300 K": 3.2e+17, "600 K": 9.5e+18, "900 K": 4e+19}, "fermi_level_above_the_conduction_band_bottom_eV": {"300 K": [-0.09, -0.03, 0.06, 0.32], "600 K": [-0.11, -0.08, 0.04, 0.3], "900 K": [-0.09, -0.09, 0.0, 0.27]}, "conductivity_mass_in_electron_masses": {"300 K": [0.68, 0.69, 0.7, 0.83], "600 K": [0.72, 0.72, 0.74, 0.85], "900 K": [0.77, 0.77, 0.78, 0.89]}, "seebeck_mass_in_electron_masses": {"300 K": [1.0, 1.0, 0.92, 1.9], "600 K": [0.96, 0.96, 0.95, 1.7], "900 K": [1.1, 1.1, 1.1, 1.6]}, "highest_power_factor_over_relaxation_time_1e10_W_per_m_K2_s": {"300 K": 10, "600 K": 29, "900 K": 48}, "doping_at_that_power_factor_per_cm3": {"300 K": 1e+21, "600 K": 1e+21, "900 K": 1e+21}, "seebeck_coefficient_at_that_power_factor_microvolt_per_K": {"300 K": -55, "600 K": -93, "900 K": -124}, "with_a_coefficient_of_at_least_100_microvolt_per_K": {"highest_power_factor_over_relaxation_time_1e10_W_per_m_K2_s": {"300 K": 5.7, "600 K": 23}, "doping_at_that_power_factor_per_cm3": {"300 K": 5e+19, "600 K": 7e+20}, "seebeck_coefficient_at_that_power_factor_microvolt_per_K": {"300 K": -161, "600 K": -100}}, "gap_of_these_bands_eV": 0.23}, "ground_state": {"method": "r²SCAN", "program": "dft", "energy_above_hull_meV_per_atom": 0, "magnetic_order": "none"}, "notes_on_the_results": {"notes": ["The undoped crystal's own electrons and holes change the coefficient by 10 μV/K or more up to 10¹⁸ per cm³ at 300 K, up to 10²⁰ at 600 K and up to 10²⁰ at 900 K, and the second set's often at heavier doping and lower temperature too. Those values, of which some even have their sign reversed, hang on the gap, and on giving electrons and holes the same relaxation time. HSE06 gives these bands a gap of 0.40 eV.", "The bands have a gap of 0.23 eV, against a gap of 0.21 eV without spin–orbit coupling.", "Within 0.3 eV of their bottom, the conduction bands have minima at Γ (one valley) and at a point near k = (0.42, 0.23, 0.31) (8 valleys, 0.28 eV higher). Here k is in the reciprocal axes of the conventional cell. Valleys with a barrier of under 15 meV between them count as one. Where two bands cross, the interpolation can make the crossing look like a valley.", "The sums count the calculated bands' states within 1.2 eV of the band edges, with BoltzTraP2's limit on the Fermi function's argument (fd._FD_XMAX) set to 60. For the second set, our script finds the mean squared velocity at each energy in bins of 0.005 meV, on up to eight randomly shifted k-meshes.", "BoltzTraP2 interpolated the bands from 652 k-points that symmetry leaves distinct, and misses further points near the edges by about 3 meV. The crystal's lattice planes lie up to 11.6 Å apart, so each k-point near a band edge was put on a line of 12 across the zone, at right angles to those planes. As a check, the sums were repeated with lines of half as many, and with a Fourier series that is smoother from one line to the next, and on a coarser mesh of the interpolated bands, each time with other random shifts. That changes the given tables of Seebeck coefficients and conductivities by 5% or less, with a coefficient's size taken as at least 86 μV/K and at most 500. Any that it changes by over 5%, or doesn't give, is null, as is an axis's coefficient wherever its conductivity is. So is any mass or power factor that rests on one, or itself changes by over 10%, or whose best doping isn't settled.", "The highest power factor is sought among the dopings of 10¹⁷ to 10²¹ per cm³ that give the coefficient the carriers' own sign, and leave the Fermi level within 0.5 eV of the gap. At 300, 600 and 900 K it is still rising at one of those limits. At 300 and 600 K its coefficient is under 100 μV/K in size, so the carriers' own conduction of heat would leave a poor thermoelectric.", "The remaining notes are on the crystal's structure and ground state.", "The ground state's band edges weren't searched for again with spin–orbit coupling, so its gap with that may be too wide.", "Without spin–orbit coupling, a narrow gap in r²SCAN of a compound of Sb, Te, Hg or Tl can be too wide as well as too narrow."]}, "run_times": {"this_property": ["r²SCAN+SOC single point with band energies, 5 runs (24 atoms, 48 k-points): from 35 s (bands at 5 k-points) to 2.5 min (bands at 127 k-points) on 16 vCPUs (AMD EPYC), summing to 9.0 min.", "r²SCAN+SOC single point with band energies, 3 runs (24 atoms, 48 k-points): from 2.2 min to 3.2 min (both of those: bands at 95 k-points) on 16 vCPUs (Intel Xeon), summing to 8.1 min.", "BoltzTraP2, band interpolation and Boltzmann transport, 4 runs (24 atoms, 14 bands): from 16 s to 49 s (both of those: 652 irreducible k-points) on 4 vCPUs (AMD EPYC), summing to 1.9 min.", "BoltzTraP2, band interpolation and search for valleys (24 atoms, 14 bands, 372 irreducible k-points): 7 s on 4 vCPUs (AMD EPYC).", "Together these used 4.7 vCPU-hours."]}}